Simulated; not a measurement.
{"formula": "BiFe2SnO6", "space_group": "P1", "property": "a calculation that gave no result", "of": {"calculation": "the spins' linear response", "settings": {"transition": "Curie", "functional": "r2SCAN"}}, "method": {"name": "the spins' linear response, for the crystal as relaxed in r²SCAN+U (U = 2.5 eV on Fe)", "program": "dft"}, "notes": ["The remaining notes are on the crystal's structure and ground state.", "In our tests on oxides, the gap in r²SCAN with a U missed measured ones by 0.5 eV on average, and was about as often too wide as too narrow.", "r²SCAN+U can choose the wrong magnetic order, or give one to a crystal that really has none."], "structure": {"cell": {"a": 5.4, "b": 5.399, "c": 5.748, "alpha": 91.05, "beta": 117.03, "gamma": 119.78}, "sites": [["Bi", "1a", 0, 0, 0], ["Fe", "1a", 0.5465, 0.2703, 0.8335], ["Fe", "1a", 0.564, 0.7837, 0.3548], ["Sn", "1a", 0.9659, 0.4855, 0.4596], ["O", "1a", 0.0511, 0.1856, 0.6374], ["O", "1a", 0.0881, 0.4507, 0.1671], ["O", "1a", 0.4418, 0.8814, 0.6422], ["O", "1a", 0.5147, 0.0705, 0.1699], ["O", "1a", 0.7046, 0.6319, 0.158], ["O", "1a", 0.7516, 0.5787, 0.6364]], "relaxed_in": "r²SCAN+U (U = 2.5 eV on Fe)", "starting_structure": "a calculated one from the Alexandria database"}, "ground_state": {"method": "r²SCAN+U", "program": "dft", "energy_above_hull_meV_per_atom": 85, "magnetic_order": "ferrimagnetic"}, "notes_on_the_results": {"notes": ["The calculation in r²SCAN gave no ordering temperature. The response leaves out the U with which the crystal was relaxed. In this calculation its electrons settled in a metallic state, which is probably not their lowest, so there are no values."]}, "run_times": {"this_calculation": ["r²SCAN single point (10 atoms, 5×5×5 k-mesh, spin-polarised, light settings): 64 s on 4 vCPUs (AMD EPYC)."]}}